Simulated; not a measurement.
{"material": "amorphous Ge₆Se₅₆Te₃₈", "family": "infrared chalcogenide glasses", "design": {"base": "Se", "second": "Te", "second_percent": 38, "third": "Ge", "third_percent": 6, "fourth": null, "fourth_percent": 0}, "nominal_atomic_percent": {"Ge": 6.0, "Se": 56.0, "Te": 38.0}, "method": "One cell of this glass. A learned potential (a NEP) made a melt of about 100 atoms at 1400 K. The DFT code then cooled it on r²SCAN+rVV10's own forces, from 1200 to 300 K at 14 K/ps under 0.3 GPa, at Γ, with large-core PAW datasets, a cutoff of 300 eV, a smearing of 0.15 eV, steps of 10 fs and a loose convergence of the electrons. It then relaxed the atoms and the volume at 0 K, with its usual datasets. One cell's values scatter about the glass's. The load was chosen to bring six trial glasses near their measured densities when a learned potential cooled them. So fast a quench leaves more disorder than a real glass has, and the composition may really crystallise or unmix. The DFT code calculated the cells in r²SCAN+rVV10 at Γ, without spin. A cell counts as relaxed if no force is over 0.15 eV/Å. A learned potential proposes how the ions follow a strain or a field, and directions in which it slides are pinned. That can leave one cell's modulus a fifth too high. The moduli are Voigt's averages, an upper bound. Neighbours are counted within 0.4 Å of the sum of their covalent radii but not across four-membered rings, and their means are over the atoms. The mean bond length averages each kind of bond's median. The formation energy is from the elements' crystals, in the same build and at the same cutoff but on their own k-meshes, with no correction. The electrons' responses are plain r²SCAN's. ε∞ and the Born charges are by perturbation theory, on a shifted 2×2×2 mesh. The spectrum is the DFT code's, of independent electrons on a 2×2×2 mesh, with the empty bands raised by HSE06's shift. Tauc's line is fitted where α is 100,000 to 400,000 per cm. The index is at 1550 nm, from that spectrum alone. The index leaves out the defects' absorption, below the Tauc gap or under 0.25 eV in r²SCAN. From that cut up to the foot of the range of Tauc's fit, or to 0.2 eV above the cut if that is higher, ε₂ is capped by a curve of Tauc's form, (1 − cut/E)², which is scaled to meet the spectrum there, so that ε₂ falls to zero with no step. That shape is a choice. The cut, and the share of ε₂ that the cap keeps, are the whole glass's. A nearly gapless cell's index can be a fifth from the others'.", "check_against_measurements": "None of these values has been checked against measurements.", "atoms_in_the_cell": {"Ge": 6, "Se": 56, "Te": 38}, "density_g_per_cm3": 4.871, "youngs_modulus_gpa": null, "mean_coordination": 2.16, "mean_bond_length_angstrom": 2.527, "formation_energy_ev_per_atom": 0.033, "static_dielectric_constant": 12.839, "refractive_index": 3.106, "tauc_gap_ev": 1.209, "bulk_modulus_gpa": null, "shear_modulus_gpa": null, "electronic_dielectric_constant": 9.598, "hse06_gap_between_levels_at_gamma_ev": 1.325, "failures": [], "structure_relaxed_by_dft": {"cubic_cell_side_angstrom": 14.902, "positions_angstrom": {"Ge": [[8.564, 9.36, 3.154], [4.385, 7.884, 9.15], [13.113, 14.63, 9.943], [12.101, 12.103, 7.639], [14.285, 4.223, 0.363], [14.32, 1.229, 12.935]], "Se": [[3.819, 9.444, 7.394], [14.488, 5.408, 9.217], [11.147, 13.98, 8.793], [1.798, 2.158, 4.791], [7.785, 11.919, 13.146], [12.785, 8.559, 7.688], [1.139, 11.811, 14.398], [8.48, 5.603, 10.321], [2.003, 0.484, 7.959], [10.61, 8.167, 2.773], [9.611, 2.134, 9.52], [3.664, 5.591, 9.144], [0.482, 2.025, 10.953], [8.24, 14.211, 4.494], [10.525, 6.409, 9.449], [13.394, 2.08, 9.664], [10.653, 1.772, 5.378], [6.751, 7.905, 8.88], [9.036, 11.389, 2.013], [14.351, 9.762, 11.665], [6.26, 3.289, 8.028], [1.078, 11.764, 2.533], [1.803, 5.73, 5.879], [14.306, 12.727, 7.019], [12.678, 0.806, 4.654], [8.933, 3.491, 11.298], [3.59, 1.145, 11.657], [7.823, 2.85, 3.311], [3.345, 1.923, 6.57], [11.821, 10.201, 9.099], [0.906, 9.216, 5.519], [7.74, 1.48, 8.106], [9.712, 8.138, 6.329], [4.515, 10.006, 3.686], [4.668, 5.869, 13.148], [4.832, 11.722, 0.345], [13.184, 6.085, 1.34], [6.877, 8.029, 2.155], [9.268, 4.031, 1.884], [7.899, 9.384, 5.466], [7.015, 13.154, 8.856], [2.151, 10.789, 8.391], [6.142, 4.246, 4.204], [4.625, 1.248, 2.679], [0.082, 2.722, 2.078], [14.882, 6.253, 3.004], [12.38, 11.115, 0.161], [13.032, 14.211, 12.291], [0.369, 6.376, 12.67], [8.476, 11.308, 8.909], [14.893, 13.207, 9.313], [10.894, 11.816, 5.638], [3.649, 6.583, 2.085], [3.007, 10.37, 14.485], [1.385, 4.88, 14.145], [1.081, 0.609, 14.527]], "Te": [[5.369, 13.103, 13.166], [12.129, 6.469, 11.461], [3.474, 11.469, 10.497], [0.136, 7.768, 8.65], [7.783, 4.481, 14.709], [12.537, 2.94, 13.828], [11.203, 3.685, 7.021], [6.486, 2.098, 14.291], [8.048, 8.018, 14.765], [12.853, 5.236, 5.481], [2.251, 13.942, 12.858], [5.293, 4.755, 10.949], [3.179, 8.779, 11.258], [7.044, 12.787, 2.707], [9.876, 6.39, 4.466], [10.977, 8.154, 13.208], [7.039, 5.114, 6.422], [2.293, 11.234, 4.644], [1.102, 14.705, 4.127], [7.43, 9.699, 10.605], [10.011, 14.474, 0.777], [5.746, 8.235, 13.217], [0.206, 4.175, 6.867], [4.345, 7.599, 4.349], [3.945, 14.775, 9.499], [13.017, 11.902, 4.194], [0.369, 8.768, 13.872], [1.56, 8.008, 1.924], [9.591, 0.707, 13.236], [12.671, 13.729, 0.805], [3.198, 14.046, 2.352], [13.742, 9.227, 4.03], [5.381, 12.787, 6.895], [9.179, 13.353, 11.621], [4.198, 2.845, 0.735], [6.025, 0.154, 5.502], [12.147, 10.732, 12.576], [12.628, 1.654, 2.184]]}}, "notes_on_the_results": {"why_null": "Values of youngs_modulus_gpa, bulk_modulus_gpa and shear_modulus_gpa that aren't known to be sound are left out."}, "run_times": ["melt and quench on a learned NEP in LAMMPS, and an anneal on PET-MAD-S 1.6, of which only 4 hot melts are used here, 6 runs (100 atoms): 713 to 982 s each on 4 vCPUs (AMD EPYC, Intel Xeon).", "r²SCAN+rVV10 dynamics in the DFT code, for one of a quench's four stages, 16 runs (100 atoms): 165 to 288 s each on one H100.", "r²SCAN+rVV10 relaxation, 4 runs (100 atoms): 162 to 971 s each on 8 vCPUs (AMD EPYC, Intel Xeon).", "r²SCAN optical spectrum and HSE06 levels in the DFT code, 4 runs (100 atoms): 129 to 469 s each on 16 vCPUs (AMD EPYC, Intel Xeon).", "r²SCAN+rVV10 elastic constants in the DFT code, with the ions' moves proposed by the learned potential PET-MAD-S 1.6, 4 runs (100 atoms): 242 to 366 s each on 16 vCPUs (AMD EPYC).", "r²SCAN response to a field in the DFT code, 4 runs (100 atoms): 22 to 37 s each on one H100.", "r²SCAN+rVV10 force constants in the DFT code, along moves proposed by the learned potential PET-MAD-S 1.6, 4 runs (100 atoms): 156 to 201 s each on 16 vCPUs (AMD EPYC, Intel Xeon)."]}